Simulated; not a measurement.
{"material": "amorphous Al₅₆Ca₄₄ oxynitride with 14% N", "family": "silicate glasses and oxynitrides", "design": {"base": "Al", "second": "Ca", "second_percent": 44, "third": null, "third_percent": 0, "fourth": null, "fourth_percent": 0, "nitrogen": 14}, "nominal_atomic_percent": {"Al": 25.5, "Ca": 20.03, "N": 7.63, "O": 46.84}, "method": "One cell of this glass, which learned potentials quenched from the melt and DFT then relaxed. One cell's values scatter about the glass's. Springs kept the hot anions from pairing. So fast a quench leaves more disorder than a real glass has, and the composition may really crystallise or unmix. VASP then calculated the cells in r²SCAN+rVV10 at one k-point, without spin. A cell counts as relaxed if no force is over 0.15 eV/Å. A learned potential proposes how the ions follow a strain or a field, and directions in which it slides are pinned. That can leave one cell's modulus a fifth too high. The moduli are Voigt's averages, an upper bound. Neighbours are counted within 1.32 times the cation's usual distance to its three nearest anions, and their means are over the cations. The mean bond length averages each kind of bond's median. The formation energy is from the elements' crystals and molecules, whose runs had their own cutoff and k-meshes, with no correction. The electrons' responses are plain r²SCAN's. The spectrum is of independent electrons on a finer mesh, with the empty bands raised by HSE06's shift. Tauc's line is fitted where α is 30,000 to 200,000 per cm, and no gap is given where it ends well below the cells' lowest transitions. The index is at 633 nm, from ε∞ in a finite field, with that spectrum's dispersion.", "check_against_measurements": {"summary": "Against measurements on dense films and bulk glasses of oxides and oxynitrides, this method's mean error, and its root-mean-square error in a change, were: density 1% low and 5% (45 cases); Young's modulus 18% low and 21% (29 cases); index 1% high and 3% (34 cases); dielectric constant κ 3% low and 37% (76 cases); Tauc gap 13% low and 23% (31 cases, and 1 with no value). Over amorphous materials of all sorts, they were 1% high and 2% for 50 bond lengths, and 1% high and 13% for 53 coordination numbers. No formation energy or thermal conductivity was compared.", "properties": {"density": {"bar": "met", "least_change_taken_as_resolved": "12%"}, "Young's modulus": {"bar": "missed, with an error in a change of 21% (23% among films), against a bar of 11% and 64% for predicting no change", "least_change_taken_as_resolved": "26%"}, "refractive index": {"bar": "missed, with an error in a change of 4.1% among films, against a bar of 3.5% and 19% for predicting no change", "least_change_taken_as_resolved": "7%"}, "dielectric constant κ": {"bar": "missed, with an error in a change of 37% (45% among films), against a bar of 15% and 90% for predicting no change", "least_change_taken_as_resolved": "57%"}, "Tauc gap": {"bar": "missed, with an error in a change of 23%, against a bar of 9% and 39% for predicting no change", "least_change_taken_as_resolved": "26%"}, "mean bond length": {"bar": "missed, with an error in a change of 2.7% among films, against a bar of 2% and 22% for predicting no change", "least_change_taken_as_resolved": "4%"}, "mean coordination number": {"bar": "missed, with an error in a change of 13% (15% among films), against a bar of 10% and 69% for predicting no change", "least_change_taken_as_resolved": "17%"}}}, "atoms_in_the_cell": {"Al": 26, "Ca": 21, "N": 8, "O": 48}, "density_g_per_cm3": 3.024, "youngs_modulus_gpa": 113.642, "mean_coordination": 4.936, "mean_bond_length_angstrom": 2.118, "formation_energy_ev_per_atom": -2.976, "static_dielectric_constant": 11.77, "refractive_index": 1.788, "tauc_gap_ev": 4.599, "bulk_modulus_gpa": 95.43, "shear_modulus_gpa": 43.657, "electronic_dielectric_constant": 3.12, "hse06_gap_between_levels_at_gamma_ev": 4.407, "failures": [], "structure_from_the_learned_potential": {"cubic_cell_side_angstrom": 11.023, "positions_angstrom": {"Al": [[2.497, 3.713, 2.377], [10.158, 8.306, 0.385], [10.112, 7.835, 3.253], [4.733, 7.619, 0.496], [3.42, 4.536, 6.413], [9.731, 0.095, 3.038], [8.261, 9.904, 6.94], [0.977, 5.562, 4.393], [7.344, 9.861, 1.938], [1.295, 0.775, 2.019], [10.897, 2.942, 3.6], [2.237, 9.976, 10.854], [5.372, 3.39, 4.223], [6.317, 2.195, 9.981], [0.074, 5.302, 1.545], [7.183, 4.992, 9.44], [1.941, 1.949, 7.524], [5.097, 7.638, 3.414], [3.215, 2.055, 10.829], [10.167, 5.878, 9.567], [4.551, 6.536, 8.944], [3.158, 9.37, 7.678], [3.525, 9.935, 2.467], [1.921, 6.518, 7.272], [7.483, 7.589, 4.711], [7.479, 7.786, 9.407]], "Ca": [[1.129, 9.548, 5.099], [0.305, 1.72, 10.094], [6.335, 1.942, 7.144], [6.048, 1.463, 1.896], [0.225, 9.412, 8.738], [5.07, 4.545, 1.064], [7.909, 1.863, 4.611], [5.164, 10.092, 9.997], [10.303, 0.849, 6.838], [8.209, 10.946, 10.203], [2.117, 4.663, 9.797], [3.174, 1.236, 4.725], [5.847, 10.497, 4.74], [8.928, 3.662, 0.481], [7.654, 6.957, 1.285], [10.017, 4.099, 7.067], [1.983, 7.507, 1.915], [6.704, 5.138, 6.657], [10.048, 7.361, 6.599], [8.601, 4.847, 4.118], [5.729, 8.224, 6.924]], "N": [[1.591, 5.254, 2.693], [2.224, 0.69, 0.478], [10.998, 4.81, 10.807], [6.412, 6.445, 8.598], [3.353, 5.587, 7.945], [3.56, 9.042, 0.779], [9.305, 7.518, 9.904], [10.65, 7.103, 1.685]], "O": [[1.615, 0.451, 6.523], [10.036, 3.991, 2.41], [2.485, 10.166, 9.102], [7.991, 0.536, 6.484], [1.474, 2.345, 3.007], [10.6, 0.763, 1.661], [1.811, 8.287, 7.077], [4.95, 2.3, 0.056], [2.773, 3.573, 0.649], [10.128, 0.228, 9.113], [7.438, 9.051, 5.65], [6.466, 8.78, 3.053], [3.548, 8.436, 3.496], [10.269, 9.551, 3.644], [8.775, 9.203, 1.131], [2.123, 5.626, 5.71], [6.314, 8.078, 10.8], [6.436, 10.656, 0.72], [4.053, 6.226, 10.628], [8.505, 7.086, 3.38], [8.098, 3.513, 6.029], [4.266, 8.278, 8.598], [8.87, 4.836, 8.904], [6.193, 0.771, 9.009], [8.295, 6.42, 5.826], [2.567, 2.311, 9.193], [5.576, 1.77, 4.963], [7.164, 5.035, 0.185], [10.12, 1.464, 4.226], [0.151, 7.159, 4.564], [6.368, 3.548, 8.832], [2.896, 2.869, 6.387], [9.992, 9.531, 6.797], [0.313, 2.563, 7.863], [4.578, 0.143, 3.05], [0.683, 9.094, 10.988], [5.807, 7.026, 4.89], [5.19, 6.672, 1.958], [10.885, 4.222, 4.862], [4.94, 4.415, 5.567], [1.946, 10.582, 3.138], [6.828, 3.576, 3.227], [0.318, 6.072, 8.054], [7.931, 0.16, 3.011], [4.269, 9.952, 6.426], [7.717, 2.001, 11.002], [7.436, 9.25, 8.392], [4.08, 3.376, 3.038]]}}, "structure_relaxed_by_dft": {"cubic_cell_side_angstrom": 10.999, "positions_angstrom": {"Al": [[2.498, 3.699, 2.372], [10.134, 8.282, 0.377], [10.094, 7.808, 3.249], [4.729, 7.617, 0.505], [3.421, 4.515, 6.398], [9.704, 0.085, 3.033], [8.241, 9.891, 6.934], [0.982, 5.553, 4.386], [7.314, 9.833, 1.928], [1.288, 0.777, 2.018], [10.888, 2.926, 3.604], [2.236, 9.967, 10.828], [5.371, 3.382, 4.2], [6.288, 2.196, 9.949], [0.074, 5.268, 1.545], [7.166, 4.988, 9.418], [1.94, 1.936, 7.507], [5.074, 7.608, 3.425], [3.198, 2.062, 10.801], [10.146, 5.852, 9.546], [4.543, 6.537, 8.929], [3.138, 9.377, 7.643], [3.511, 9.894, 2.481], [1.936, 6.502, 7.257], [7.474, 7.565, 4.708], [7.466, 7.779, 9.394]], "Ca": [[1.125, 9.496, 5.082], [0.285, 1.752, 10.065], [6.315, 1.964, 7.109], [6.003, 1.458, 1.899], [0.229, 9.425, 8.713], [5.053, 4.543, 1.059], [7.899, 1.862, 4.59], [5.158, 10.078, 9.956], [10.281, 0.853, 6.793], [8.187, 10.939, 10.18], [2.111, 4.665, 9.769], [3.196, 1.18, 4.747], [5.886, 10.485, 4.737], [8.878, 3.647, 0.529], [7.631, 6.936, 1.295], [9.992, 4.096, 7.045], [1.981, 7.464, 1.849], [6.688, 5.139, 6.645], [10.03, 7.35, 6.623], [8.593, 4.832, 4.121], [5.711, 8.214, 6.911]], "N": [[1.591, 5.238, 2.686], [2.205, 0.701, 0.471], [10.964, 4.769, 10.785], [6.401, 6.448, 8.582], [3.373, 5.57, 7.924], [3.556, 9.036, 0.781], [9.29, 7.501, 9.873], [10.62, 7.071, 1.674]], "O": [[1.616, 0.417, 6.531], [10.016, 3.972, 2.423], [2.484, 10.163, 9.081], [7.953, 0.537, 6.452], [1.48, 2.336, 3.002], [10.566, 0.773, 1.663], [1.801, 8.271, 7.064], [4.931, 2.302, 0.055], [2.761, 3.58, 0.641], [10.092, 0.249, 9.078], [7.43, 9.02, 5.653], [6.449, 8.746, 3.051], [3.514, 8.389, 3.493], [10.241, 9.522, 3.643], [8.751, 9.18, 1.122], [2.128, 5.605, 5.699], [6.306, 8.072, 10.787], [6.412, 10.644, 0.712], [4.026, 6.239, 10.611], [8.489, 7.059, 3.378], [8.073, 3.499, 6.017], [4.243, 8.274, 8.571], [8.844, 4.832, 8.863], [6.168, 0.78, 8.966], [8.295, 6.399, 5.825], [2.556, 2.319, 9.168], [5.583, 1.765, 4.93], [7.138, 5.03, 0.182], [10.102, 1.451, 4.225], [0.144, 7.137, 4.569], [6.333, 3.556, 8.807], [2.903, 2.843, 6.366], [9.971, 9.521, 6.788], [0.31, 2.554, 7.824], [4.574, 0.117, 3.065], [0.692, 9.061, 10.962], [5.798, 6.998, 4.896], [5.177, 6.655, 1.959], [10.871, 4.208, 4.859], [4.943, 4.387, 5.554], [1.938, 10.559, 3.136], [6.834, 3.569, 3.21], [0.339, 6.046, 8.054], [7.903, 0.154, 3.008], [4.258, 9.946, 6.386], [7.695, 2.003, 10.957], [7.415, 9.249, 8.389], [4.093, 3.363, 3.004]]}}, "run_times": ["melt and quench on the learned potential PET-MAD-S 1.6 (with VASP's single points, to correct its pressure), 6 runs (99 to 103 atoms): 5,976 to 7,716 s each on 4 vCPUs (AMD EPYC).", "r²SCAN+rVV10 relaxation in VASP, 6 runs (99 to 103 atoms): 236 to 576 s each on 16 vCPUs (AMD EPYC, Intel Xeon).", "r²SCAN response to a field in VASP, 4 runs (99 to 103 atoms): 866 to 1,781 s each on 16 vCPUs (AMD EPYC).", "r²SCAN+rVV10 force constants in VASP, 4 runs (99 to 103 atoms): 300 to 834 s each on 16 vCPUs (AMD EPYC).", "r²SCAN+rVV10 elastic constants in VASP, 6 runs (99 to 103 atoms): 644 to 1,561 s each on 16 vCPUs (AMD EPYC, Intel Xeon).", "HSE06 levels in VASP, 4 runs (99 to 103 atoms): 137 to 225 s each on 16 vCPUs (AMD EPYC, Intel Xeon).", "r²SCAN optical spectrum in VASP, 4 runs (99 to 103 atoms): 651 to 808 s each on 16 vCPUs (AMD EPYC, Intel Xeon)."]}